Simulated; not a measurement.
{"formula": "Cu2Co(AsO4)2", "space_group": "P-1", "property": "magnetic ground state among collinear orders", "method": {"name": "r²SCAN+U (U = 3 eV on Cu and 2.3 eV on Co)", "program": "dft", "known_error": "On oxides and halides with a U in our tests, it told rightly whether a magnet has a net moment or is an antiferromagnet in 158 of 184, missed measured ordered moments by 0.3 μB on average, and gave an order to 10 of 11 that really have none. Its competing phases and elements may have used one too. Put on one zero, their energies agreed within 0.13 meV per atom in nine of ten, but about one magnetic run in fifty ended in another state."}, "notes": ["The moments are spins alone, and a site's is that within a sphere whose radius is about 0.4 of its atom's shortest bond.", "A label such as O1 counts that element's sites, in the structure's order.", "In our tests on ten oxides and oxychlorides of divalent Cu, the gap in r²SCAN with a U missed measured ones by 0.4 eV on average, and was from 1.0 too narrow to 0.4 too wide.", "Where Cu is beyond divalent, the gap and the moments can be false: r²SCAN with a U gave both to LaCuO₃, whose films are paramagnetic metals (Wang et al., arXiv:2504.07369, 2025)."], "caution": "Some of these results are doubtful; see the notes after them.", "values": {"magnetic_order": "antiferromagnetic", "kind_of_order_is_decided_in_this_method": true, "net_moment_μB_per_formula_unit": 0.0, "site_moments_μB": {"Cu": [0.74, -0.74], "Co": [2.55, -2.55], "O1": [0.05, -0.05]}, "list_of_orders": [{"order": "the ground state's order (spins opposed in all of the Cu–Cu pairs at 2.99 Å, all of the Co–Cu pairs at 3.26 Å, all at 4.06 Å and all of the Cu–Cu pairs at 4.29 Å)", "energy_meV_per_magnetic_atom": -11.3}, {"order": "spins opposed in all of the Cu–Cu pairs at 2.99 Å, half of the Co–Cu pairs at 3.26 Å, half at 4.06 Å and none of the Cu–Cu pairs at 4.29 Å", "energy_meV_per_magnetic_atom": -8.9}, {"order": "spins opposed in all of the Cu–Cu pairs at 2.99 Å, all of the Co–Cu pairs at 3.26 Å, none at 4.06 Å and none of the Cu–Cu pairs at 4.29 Å", "energy_meV_per_magnetic_atom": -7.0}, {"order": "Co opposed to Cu (spins opposed in none of the Cu–Cu pairs at 2.99 Å, all of the Co–Cu pairs at 3.26 Å, all at 4.06 Å and none of the Cu–Cu pairs at 4.29 Å)", "energy_meV_per_magnetic_atom": -5.0}, {"order": "parallel spins", "energy_meV_per_magnetic_atom": 0}]}, "structure": {"cell": {"a": 5.115, "b": 5.421, "c": 6.342, "alpha": 71.51, "beta": 86.19, "gamma": 67.83}, "sites": [["Cu", "2i", 0.2753, 0.2148, 0.3222], ["Co", "1a", 0, 0, 0], ["As", "2i", 0.3583, 0.363, 0.778], ["O", "2i", 0.1354, 0.6879, 0.6494], ["O", "2i", 0.2298, 0.2147, 0.0219], ["O", "2i", 0.3194, 0.6388, 0.176], ["O", "2i", 0.3706, 0.1396, 0.6332]], "relaxed_in": "r²SCAN+U (U = 3 eV on Cu and 2.3 eV on Co)", "starting_structure": "a calculated one from the Open Quantum Materials Database"}, "ground_state": {"method": "r²SCAN+U", "program": "dft", "energy_above_hull_meV_per_atom": 30}, "notes_on_the_results": {"notes": ["By their coarse meshes of k-points, the list's energies can be several meV off.", "Spins are opposed in all of the Cu–Cu pairs at 3.02 Å and in all of the Co–Cu pairs at 3.26 Å. The spins form alternating (001) layers, 1.9 to 2.1 Å apart.", "This is the lowest state found from 13 collinear starts. The list's distances and energies, per Cu or Co atom, are from rougher runs with fewer k-points, on the structure relaxed from parallel spins. With the two compared states relaxed and with the full k-points, this state lies 12.1 meV per Cu or Co atom below parallel spins. The list leaves out further states, from −7.0 up.", "The electrons with a U may settle in several states, and this is the lowest that a search found in this cell."]}}